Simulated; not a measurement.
{"formula": "In2S3", "space_group": "C2/m", "property": "band gap", "method": {"name": "HSE06, without phonons or spin–orbit coupling, but for the values that name the coupling", "program": "dft", "known_error": "In our tests on 150 semiconductors to which it gave 1 to 4 eV, HSE06 missed the measured gap by 0.3 eV on average, and was up to about 1 eV too narrow in ionic ones."}, "notes": ["HSE06's band edges were sought on its k-mesh, at points where the ground state's bands lie at or near their edges, and where its own levels pointed to a narrower gap. So a place that symmetry doesn't fix is usually taken from those bands, and is only rough.", "Coordinates of k are in the reciprocal axes of the conventional cell."], "structure": {"cell": {"a": 6.575, "b": 11.39, "c": 6.594, "beta": 109.81}, "sites": [["In", "2a", 0, 0, 0], ["In", "2d", 0, 0.5, 0.5], ["In", "4g", 0, 0.3419, 0], ["S", "4i", 0.2615, 0, 0.7434], ["S", "8j", 0.2478, 0.3397, 0.7711]], "relaxed_in": "r²SCAN", "starting_structure": "a calculated one from the Alexandria database"}, "values": {"band_gap_eV": 1.8, "gap_type": "indirect", "valence_top_at": "near k = (0.43, 0, −0.6)", "conduction_bottom_at": "near k = (0.35, 1, −0.4)", "least_direct_gap_eV": 1.86, "least_direct_gap_at": "near k = (0.63, 0, −0.58)", "band_gap_with_spin_orbit_eV": 1.8}, "measured": ["Measured on In2S3 (I41/amd): band gap 2.1 eV.", "Measured on In2S3 (I41/amd): band gap 2.12 eV (powder, optical characterisation).", "Measured on In2S3 (beta, tetragonal, I41/amd): band gap 2.0 eV (single crystal, optical absorption).", "Measured on In2S3 (β, tetragonal, spinel type, I41/amd): smallest direct gap 2.03 eV.", "Measured on In2S3 (β, I41/amd): smallest direct gap 2.03 eV (300 K, optical)."], "ground_state": {"method": "r²SCAN", "program": "dft", "energy_above_hull_meV_per_atom": 32, "band_gap_eV": 1.33, "magnetic_order": "none"}, "notes_on_the_results": {"notes": ["At their nearest, the two edges' k-points lie 0.22 Å⁻¹ apart.", "Spin–orbit coupling doesn't change the gap in r²SCAN on this structure, and so is taken not to change HSE06's.", "The remaining notes are on the crystal's structure and ground state.", "The crystal lies 32 meV per atom above another structure of this formula, a measured one (COD 4000813) in space group I4_1/amd."]}, "run_times": {"this_property": ["HSE06 single point with band energies (10 atoms, 4×4×4 k-mesh, bands at 3 k-points): 18 s on 16 vCPUs (AMD EPYC).", "r²SCAN+SOC single point with band energies (10 atoms, 36 k-points, with a search for the band edges over many further k-points): 11 s on 16 vCPUs (AMD EPYC).", "Together these used 7.7 vCPU-minutes.", "Of these, the runs added for a study of the band edges with spin–orbit coupling (methods run: r²SCAN+SOC) used 2.9 vCPU-minutes.", "A calculation may also rest on runs that weren't added for it."]}}